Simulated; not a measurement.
{"property": "adsorption energy", "adsorbate": "W(NtBu)2(NMe2)2", "adsorbate_name": "bis(tert-butylimido)bis(dimethylamido)tungsten", "adsorbate_formula": "C12H30N4W", "surface": "TiN(111), with a full layer of O in the places of the next N", "series": ["Adsorption of compounds of W on TiN(111), with a full layer of O in the places of the next N, changing the ligands", "Adsorption of W(NtBu)2(NMe2)2 on TiN(111), changing how the surface is ended"], "definition": "The energy of the slab with one adsorbate, less those of the relaxed clean slab and the free adsorbate, so that a negative one means binding. It has no zero-point, thermal or spin–orbit term.", "method": "Plane-wave PAW DFT, with a dipole correction and Gaussian smearing of 0.2 eV, extrapolated to none. r²SCAN+rVV10 relaxed the slabs at a cutoff of 570 eV with a shifted 2×2 mesh, and their energies are single points with a shifted 3×3 mesh. rev-vdW-DF2 and vdW-DF2 each relaxed the lowest structure and its references again, with no search of its own (so a looser form may be lower in it) and with the slab scaled to its own lattice, at 510 eV (570 for vdW-DF2). The free adsorbate is in a box, at Γ with 0.01 eV of smearing, relaxed from a conformer that the learned potential OrbMol chose. The DFT code's cutoffs are the middle of a smooth edge, and its single points have its search for lower electronic states. The slab's runs have no spin, and that with the adsorbate was tested for a magnetic state.", "slab": "The slab was cut from the bulk crystal, with 7 atomic layers, of which 4 are Ti. The lowest 3 are held at the bulk's places. A held layer of O covers its back. Its pattern was then repeated in a wider cell. Its cell has 76 Ti, 57 N and 38 O, and one adsorbate on one side, which is 0.68 per nm².", "search": "The learned potential PET-MAD with D3 and another learned potential proposed poses from 240 starts and 48 further moves. DFT took a few steps in 10 trials, and went on to relax 5. The search was for the whole molecule, and didn't look for its reactions, whose products may lie much lower. Starts were put in contact, so a barrier may lie between the gas and a structure here.", "known_errors": "This sort of face wasn't checked against measurements. On others r²SCAN+rVV10 mostly bound small adsorbates too strongly, with mean errors of 23% for atoms, radicals and CO on bare metals, 31% for other molecules there and 41% on bare conducting compounds. Against the RPA on its own structures, on Cu, Ru, Mo and TiN, r²SCAN+rVV10 bound molecules more strongly by 0.42 eV on average (44%, in 38 cases), and atoms and radicals by 0.45 eV (12%, in 17). rev-vdW-DF2 did so by 21% and 13%. In 70 random cases, two searches that were at least as thorough as this one differed by over 0.05 eV in five (by up to 1.2 eV, or about 50%), and in a sixth only one of them found a minimum with the molecule whole. So a lower structure is missed in a few per cent or more. In 25 cases, 1.3 to 2 times the area moved the energy by 0.02 eV on average (1%), and 0.19 at most. On ten metallic faces two more held layers moved CO's and O's energies by 0.06 eV on average (2%), and by 0.13 at most.", "notes": ["The full, ordered layer is an idealised ending."], "adsorption_energy_eV": {"r²SCAN+rVV10": -1.82, "rev-vdW-DF2": -1.57, "vdW-DF2": -2.15}, "agreement": "The 3 functionals agree on the sign. They span 0.58 eV, or 32% of r²SCAN+rVV10's value.", "in_r²SCAN+rVV10": {"geometry": {"about": "A bond here is a distance within 0.4 Å of the sum of two covalent radii, or 0.3 Å with H.", "binding": "1 of its N is bonded to 1 Ti of the surface. Within the slab 3 Ti–N bonds opened.", "bonds_to_the_surface": {"adsorbate N (which had bonds to 2 C and 1 W) to surface Ti (which had 3 N and 3 O among its neighbours)": {"ang": [2.06], "bond_index_ICOBI": [0.58]}}, "height_of_its_lowest_N_over_the_outermost_O_ang": 2.61, "its_most_changed_bonds_free_and_adsorbed_ang": {"W–N": [[1.965, 2.121], [1.965, 1.929], [1.766, 1.748], [1.766, 1.765]], "C–N": [[1.45, 1.491], [1.45, 1.49], [1.45, 1.459], [1.451, 1.46]], "C–H": [[1.099, 1.086], [1.088, 1.097], [1.088, 1.097], [1.099, 1.091]]}, "angles_free_and_adsorbed_deg": {"at its bonded N": [[111.7, 124.0, 124.3], [109.2, 110.0, 110.8]]}, "largest_move_in_the_slab_but_for_H_ang": {"Ti": 1.52}, "shortest_distance_to_its_periodic_images_ang": 5.52}, "parts_of_the_energy_eV": {"straining_the_slab": 1.47, "straining_the_adsorbate": 0.55, "between_its_periodic_images_without_the_slab": -0.02, "joining_the_two_in_those_shapes": -3.82}, "rVV10's_term_within_the_whole_eV": -0.79, "bader_charges_e": {"net_on_the_adsorbate's_atoms": 0.27, "at_its_closest_bonds_before_and_after": {"adsorbate N (which had bonds to 2 C and 1 W)": [-1.22, -1.25], "surface Ti (which had 3 N and 3 O among its neighbours)": [2.1, 2.18]}}, "dipole_of_the_free_adsorbate_debye": 0.48, "work_function_clean_and_covered_eV": [5.63, 3.63], "d_band_centre_of_the_clean_site_from_the_fermi_level_eV": {"Ti": 0.69}, "other_relaxed_structures": [{"binding": "1 of its N is bonded to 1 Ti of the surface. Within the slab 3 Ti–N bonds opened.", "closest_bonds": ["adsorbate N (which had bonds to 2 C and 1 W) to surface Ti (which had 3 N and 3 O among its neighbours), 2.09 Å"], "energy_from_the_same_zero_eV": -1.79}, {"binding": "1 of its N is bonded to 1 Ti of the surface. Within the slab 3 Ti–N bonds opened.", "closest_bonds": ["adsorbate N (which had bonds to 1 C and 1 W) to surface Ti (which had 3 N and 3 O among its neighbours), 2.02 Å"], "energy_from_the_same_zero_eV": -1.74}, {"binding": "No atom of it is within bonding distance of the surface, and it has no ordinary hydrogen bond.", "energy_from_the_same_zero_eV": -1.05}], "structure": {"about": "In Å, from the slab's nearest atom, with z along the outward normal.", "cell_ang": [[13.02, 0.0, 0.0], [-6.51, 11.276, 0.0], [0.0, 0.0, 33.0]], "adsorbate": ["W -1.50 -0.35 3.18", "C -1.92 -0.37 6.98", "C -0.62 -0.65 6.22", "C -0.08 -2.04 6.60", "C 0.42 0.43 6.54", "N -0.88 -0.64 4.81", "H -2.68 -1.11 6.72", "H -2.30 0.62 6.73", "H -1.74 -0.41 8.06", "H 0.83 -2.26 6.05", "H 0.15 -2.08 7.67", "H -0.82 -2.80 6.37", "H 0.05 1.41 6.25", "H 1.35 0.23 6.00", "H 0.65 0.44 7.61", "C -2.48 3.44 2.53", "C -3.21 2.30 3.24", "C -3.28 2.57 4.75", "C -4.62 2.13 2.67", "N -2.48 1.08 3.00", "H -1.50 3.62 2.98", "H -2.34 3.20 1.47", "H -3.06 4.36 2.59", "H -3.81 1.77 5.26", "H -2.28 2.65 5.17", "H -3.81 3.51 4.93", "H -4.56 1.89 1.60", "H -5.19 3.05 2.78", "H -5.15 1.32 3.18", "C 0.92 1.23 2.40", "N 0.27 -0.06 2.05", "C 1.21 -1.19 2.30", "H 1.88 1.32 1.89", "H 0.28 2.07 2.10", "H 1.08 1.28 3.48", "H 2.12 -1.06 1.72", "H 0.75 -2.13 2.00", "H 1.46 -1.22 3.36", "C -2.15 -3.20 2.91", "N -2.59 -1.84 2.62", "C -3.98 -1.81 2.18", "H -2.82 -3.67 3.64", "H -1.14 -3.21 3.32", "H -2.16 -3.79 1.99", "H -4.63 -2.13 3.01", "H -4.12 -2.49 1.35", "H -4.26 -0.80 1.87"], "nearest_atoms_of_the_slab": ["Ti 0.00 0.00 0.00", "O -3.08 -3.37 -0.59", "O -3.76 2.58 -0.60", "O 1.74 0.20 -0.46", "O -1.36 4.36 -0.59", "O -5.81 -2.17 -0.59", "O -3.41 -0.39 -0.57", "O 2.06 -2.76 -0.57", "O -0.69 -1.62 -0.43", "O -1.04 1.42 -0.43", "O -6.16 0.79 -0.59", "O 1.38 3.16 -0.57", "Ti -4.78 -3.56 -1.54", "Ti -3.06 4.14 -1.50", "O -0.33 -4.55 -0.59", "O 4.46 -0.99 -0.59", "Ti -5.47 2.38 -1.54", "Ti 2.72 -1.19 -1.61", "O 4.12 1.98 -0.59", "O -6.50 3.76 -0.59", "Ti -5.09 -0.58 -1.50", "Ti -2.37 -1.75 -1.60", "O -4.10 5.54 -0.59", "O -5.47 -5.14 -0.59", "Ti 2.37 1.78 -1.61", "Ti -2.04 -4.72 -1.49", "O -2.73 -6.32 -0.59", "Ti -0.32 2.95 -1.60", "N 1.07 -1.42 -2.80", "N 0.71 1.63 -2.80", "N -1.75 -0.20 -2.79"]}}, "as_the_other_functionals_relaxed_it": {"rev-vdW-DF2": {"lattice_longer_by_percent": 0.1, "bond_from_its_N_to_Ti_ang": 2.08}, "vdW-DF2": {"lattice_longer_by_percent": 2.5, "bond_from_its_N_to_Ti_ang": 2.13}}, "orbital_levels_from_the_vacuum_eV": {"about": "An empty level within 1.2 eV of the vacuum is left out.", "r²SCAN+rVV10": {"free_adsorbate": {"highest_filled": -4.67}}}, "runs_below": "They are those on the slab with its adsorbate, and any that ran out of memory. The references' had like inputs, and are left out with their warnings. The first steps were stopped after six on purpose, which the DFT code can call a failure.", "run_times": ["relaxations with a learned potential, and not DFT (218 atoms): 64 s on one shared H100.", "search for poses with the learned potential PET-MAD-S 1.6.0 and D3 (218 atoms): 3,422 s on 16 vCPUs (Intel Xeon).", "run in the DFT code that needed more memory, 10 runs: 190 to 772 s each on 8 vCPUs (AMD EPYC, Intel Xeon).", "r²SCAN+rVV10 first steps from several poses in the DFT code, 3 runs (218 atoms): 1,260 to 1,838 s each on 16 vCPUs (AMD EPYC, Intel Xeon).", "r²SCAN+rVV10 relaxation, 5 runs (218 atoms): 341 to 3,940 s each on 16 vCPUs (AMD EPYC, Intel Xeon).", "r²SCAN+rVV10 single point (218 atoms): 2,008 s on 60 vCPUs (Intel Xeon).", "r²SCAN+rVV10 single point, 4 runs (218 atoms): 656 to 1,351 s each on 32 vCPUs (Intel Xeon).", "rev-vdW-DF2 relaxation (218 atoms): 707 s on 16 vCPUs (Intel Xeon).", "rev-vdW-DF2 single point (218 atoms): 215 s on 32 vCPUs (Intel Xeon).", "vdW-DF2 relaxation (218 atoms): 1,422 s on 16 vCPUs (Intel Xeon).", "vdW-DF2 single point (218 atoms): 163 s on 32 vCPUs (AMD EPYC).", "run in the DFT code that needed more memory: 967 s on 16 vCPUs (AMD EPYC)."]}